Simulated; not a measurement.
{"formula": "As2Te3", "space_group": "C2/m", "property": "point defect", "of": {"defect": "Ta on As's site", "site": ["As", "4i", 0.295, 0, 0.8586]}, "method": {"name": "DD-RSH-CAM supercell at one k-point, with the atoms relaxed from where r²SCAN+rVV10 left them after a search in PBEsol, and corrected for its size", "program": "VASP 6.6.1, with our DFT code for the band gap and the permittivities, and pydefect 0.10.1 for the correction", "known_error": "Only four levels of V to Ni in semiconductors were checked, which were 0.5 eV from measured ones on average and up to 1.2; those tests had no relaxation in the hybrid and no 4d or 5d guest. This method failed a later check on impurities of many sorts, though it would have passed without the cases in Ge. It missed 6 of 24 measured levels, and we allowed at most a fifth. With each missed one put at a band edge, it was off by 19% of the gap on average, and a guess of mid-gap by 28%. That leaves out 82 more, which it hadn't settled or hadn't been run for. Of the 17 in hosts other than Ge it missed 3, and was off by 14%, against that guess's 25%."}, "notes": ["Each charge's spin was chosen at a k-point that splits degenerate levels, and in PBEsol unless another came close there, so a higher one may be the true one. Only the nearest neighbours are listed, so longer bonds may be left out. An element's sites are numbered in the order in which the structure lists them.", "Spin–orbit coupling is left out, though it is strong in the 5d shell of Ta, so any level or spin that involves that shell is less sure.", "The remaining notes are on the crystal's structure and ground state.", "Without spin–orbit coupling, a narrow gap in r²SCAN+rVV10 of a compound of Sb, Te, Hg or Tl can be too wide as well as too narrow.", "With spin–orbit coupling a gap in r²SCAN+rVV10 is usually too narrow, so it needn't be nearer the real one than the gap without."], "caution": "Some of these results are doubtful; see the notes after them.", "structure": {"cell": {"a": 14.624, "b": 4.022, "c": 9.994, "beta": 94.77}, "sites": [["As", "4i", 0.1179, 0, 0.4386], ["As", "4i", 0.295, 0, 0.8586], ["Te", "4i", 0.1284, 0, 0.9681], ["Te", "4i", 0.2787, 0, 0.336], ["Te", "4i", 0.465, 0, 0.712]], "relaxed_in": "r²SCAN+rVV10", "starting_structure": "a measured one from the Crystallography Open Database"}, "values": {"stable_charges": null, "transition_levels": null}, "ground_state": {"method": "r²SCAN+rVV10", "program": "our DFT code", "energy_above_hull_meV_per_atom": 0, "magnetic_order": "none"}, "notes_on_the_results": {"notes": ["Charges from +2 to −4 were calculated, in a supercell of 50 atoms whose images lie 10.0 Å apart. There, at one mean-value k-point, away from Γ, VASP relaxed 75 defect structures with PBEsol, and then, with r²SCAN+rVV10, the best at each charge that the defect held. A relaxation stops, often at its first step in the second functional, once it is predicted to gain under 4 meV more in the first or 8 meV in the second, and that gain is counted. One that runs out of steps may have up to 50 meV left. The size correction (after Kumagai and Oba) uses a static permittivity of 21 to 137 by axis. Each of two sites of As had its own search through the charges. The numbers here are for the site As2, on which the defect costs least in PBEsol at a charge of +2.", "The defect's levels aren't settled, since at a charge of −2 the whole cell rearranged. Started from the same rearrangement, the perfect supercell gains nothing that matters in PBEsol, so the rearrangement is the defect's own, and reaches too far for this cell. The study goes on without counting those runs of the defect, so none of the numbers below is settled.", "VASP then relaxed the perfect cell and eight of the defect's structures in DD-RSH-CAM, on the same lattice but without dispersion forces. The perfect cell's atoms moved by up to 0.04 Å, which gained 0.07 eV, and the defect's structures were given the same moves beforehand. The valence-band top is the perfect cell's highest level, moved by r²SCAN's step from its k-point to the true top, and the gap of 0.6 eV is DD-RSH-CAM's by our DFT code. These values leave out spin–orbit coupling, which narrows the ground state's gap by 0.14 eV. DD-RSH-CAM's share of exact exchange falls from 100% at short range to 3% at long range, which is the inverse of the crystal's electronic permittivity, and is half way between at 0.4 Å.", "As the Fermi level rises through the gap, the defect's charge goes from +2 to 0, then −1, then −3. (+2/0) lies 0.42 eV above the valence-band top and 0.20 eV below the conduction-band bottom. It takes more than one electron at once (negative U), and there the charge +1 lies 0.11 eV higher. (0/−1) lies 0.58 eV above the valence-band top and 0.05 eV below the conduction-band bottom. (−1/−3) lies 0.59 eV above the valence-band top and 0.04 eV below the conduction-band bottom. It takes more than one electron at once, but there the charge −2 lies 0.09 eV higher, so near that a negative U isn't shown.", "Counting from the valence-band top, the study from r²SCAN+rVV10's energies, in HSE06's gap of 0.8 eV, has (+2/0) at 0.53 eV; (0/−1) at 0.66 eV; (−1/−2) at 0.73 eV. That puts (+2/0) 0.23 eV, (0/−1) 0.10 eV and (−1/−2) 0.03 eV below HSE06's conduction-band bottom.", "At a charge of +2, it has 6 Te at 2.62 to 2.86 Å, where As had 6 Te at 2.74 to 2.96 Å. At a charge of 0, it has 1 As at 2.68 Å and 6 Te at 2.75 to 2.90 Å, where As had 6 Te at 2.74 to 2.96 Å, and lies 0.6 Å off the site. At a charge of −1, with one unpaired electron and 60% of the atoms' spin on one Ta, it has 1 As at 2.65 Å and 6 Te at 2.80 to 2.91 Å, where As had 6 Te at 2.74 to 2.96 Å, and lies 0.6 Å off the site. At a charge of −3, with one unpaired electron, it has 2 As at 2.58 Å and 6 Te at 2.85 to 3.01 Å, where As had 6 Te at 2.74 to 2.96 Å, and lies 0.7 Å off the site, and 2 As atoms have moved 0.7 Å towards the defect's site, and two Te have formed a bond of 3.29 Å.", "The defect's own relaxation in DD-RSH-CAM gained 0.03 eV at +2, 0.03 eV at +1, 0.04 eV at 0, 0.04 eV at −1, 0.03 eV at −2 and 0.03 eV at −3. At a charge of −3 a carrier has a wide orbital, which in so small a cell gains up to 0.06 eV too much by exchange with itself, so it may be bound that much less.", "At a charge of 0 the defect can capture a hole from the valence-band top, which frees 0.32 eV. Its luminescence isn't settled, since its levels aren't, so these numbers are only for information. The atoms then move, by 5.4 amu^½ Å in mass-weighted distance, and give 0.23 eV to phonons, so the emission peaks at 0.09 eV. Of that relaxation, 0.03 eV is the correction for the cell's size, mostly for the ions' polarisation beyond it. The motion and its forces are only those within the cell. By the forces that set off that motion, the phonons' mean energy is 12 meV, and so the Huang–Rhys factor is 20. That makes the band 0.12 eV wide at half its height in the cold, and 0.26 eV at 300 K. The two states' parabolas cross 0.01 eV up, which is the classical barrier to capture without light. Any error in DD-RSH-CAM's gap passes into these energies. This capture is at the level (+1/0), 0.32 eV above the valence-band top and 0.31 eV below the conduction-band bottom. That isn't among the levels above, since the state at a charge of +1 misses being stable by 0.11 eV where it comes nearest. In that state, with one unpaired electron and 58% of the atoms' spin on two Te and one Ta, it has 6 Te at 2.72 to 2.91 Å and 1 As at 2.83 Å, where As had 6 Te at 2.74 to 2.96 Å, and lies 0.5 Å off the site.", "At a charge of 0, −2 and −4 at least one starting structure didn't settle, or rearranged the whole cell, and is left out. Where Ta has a partly filled d or f shell, its levels are less sure, since its starting structures and spins come from semilocal functionals, and a hybrid too can misplace such a shell. That near the conduction-band bottom, and at so high a charge, (−1/−3) may not lie in the gap at all, given the error of the correction for the cell's size.", "The levels on the other site are only for information, and are from r²SCAN+rVV10's energies, counted from HSE06's valence-band top. On As1 it costs 0.85 eV more in mid-gap, and has (+2/−2) at 0.49 eV.", "These further numbers aren't settled. Another state at a charge of −2 isn't counted, since the whole cell rearranged before the hybrid's own relaxation. A state at a charge of −4 isn't counted, since a carrier is held only weakly or loosely, and a distortion that wasn't calculated might trap it. If they are counted, then by DD-RSH-CAM's own states, at +2, +1, 0, −1, −2, −3 and −4, the uncounted state at a charge of −2 misses being stable by 0.03 eV, and the uncounted state at a charge of −4 misses being stable by 0.03 eV. The energy of so spread an electron depends on the cell. At its one k-point, the perfect crystal's lowest empty level lies 0.12 eV above the conduction-band bottom, and the electron gains up to 0.06 eV by exchange with itself.", "No functional gave this defect settled charges or levels, so there are none to compare."]}, "run_times": {"this_property": ["Our DFT code, r²SCAN DFPT permittivity and Born charges with their ground state (10 atoms, 120 k-points, 1,120-point k-mesh for the density and further k-points of its own for the field's response): 10 s on one H100 GPU.", "Our DFT code, RPA@r²SCAN dielectric matrix at one q-point with its ground state (10 atoms, 3 k-points, 1,222 empty bands, 150 eV screening cutoff): 33 s on 16 vCPUs (AMD EPYC).", "Our DFT code, DD-RSH-CAM single point (10 atoms, 60 k-points): 5.1 min on 16 vCPUs (AMD EPYC).", "Our DFT code, DD-RSH-CAM's screened stand-in single point with band energies (10 atoms, 60 k-points, bands at 12 k-points): 3.2 min on 16 vCPUs (AMD EPYC).", "Our DFT code, r²SCAN single point, 2 runs (10 atoms): 6 s (40 k-points) and 16 s (120 k-points) on 4 vCPUs.", "Our DFT code, r²SCAN single point with band energies, 2 runs (10 atoms, 96 k-points): 3 s (bands at 26 k-points) and 3 s (bands at 141 k-points) on one H100 GPU.", "Our DFT code, r²SCAN single point with band energies, 2 runs (10 atoms, 96 k-points): 7 s (bands at 86 k-points) and 7 s (bands at 70 k-points) on 16 vCPUs (AMD EPYC).", "Our DFT code, r²SCAN single point with band energies (10 atoms, 81 k-points, bands at 4 k-points): 10 s on 4 vCPUs (Intel Xeon 6975P-C).", "Our DFT code, HSE06 single point with band energies (10 atoms, 60 k-points, bands at 12 k-points): 4.5 min on 16 vCPUs (AMD EPYC).", "Our DFT code, r²SCAN DFPT Γ-point phonons, permittivity and Born charges with their ground state (10 atoms, 120 k-points, 1,120-point k-mesh for the density and further k-points of its own for the field's response): 12 s on one H100 GPU.", "pydefect, finite-size charge corrections, 78 runs: 2 to 4 s each on 4 vCPUs, summing to 3.3 min.", "Its runs, timed or not, include those on the perfect crystal, and the semilocal search for the defect's structures."]}}